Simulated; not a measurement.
{"formula": "GdPd3", "space_group": "Pm-3m", "property": "relaxed structure and ground state", "method": {"name": "vdW-DF-cx", "program": "VASP 6.6.1", "in_general": "The crystal is relaxed with density functional theory in VASP, a plane-wave PAW code, using vdW-DF-cx, a nonlocal van der Waals functional, with spin. DFT starts from a learned potential's guess (PET-MAD or PET-OMat) where that lies near the starting structure, and from the starting structure too where the guess goes far. A few collinear magnetic orders are tried wherever a moment survives, and the relaxation keeps the starting symmetry unless such an order lowers it. All this is at 0 K, for perfectly ordered crystals, without zero-point energy, spin–orbit coupling or a Hubbard U. VASP gives the energies, forces and stresses, and our own optimiser moves the atoms and the cell, with the stress corrected for the finite cutoff."}, "caution": "Some of these results are doubtful; see the notes after them.", "values": {"volume_Å3_per_atom": 17.01, "density_g_per_cm3": 11.63, "formation_energy_eV_per_atom": -0.863, "band_gap_eV": 0.0, "magnetic_order": "antiferromagnetic", "net_spin_moment_μB_per_formula_unit": 0.0, "largest_atomic_spin_moment_μB": 6.93}, "structure": {"cell": {"a": 4.083}, "sites": [["Gd", "1a", 0, 0, 0], ["Pd", "3c", 0, 0.5, 0.5]], "relaxed_in": "vdW-DF-cx", "starting_structure": "a measured one from the Crystallography Open Database", "before_relaxation": {"space_group": "Pm-3m", "cell": {"a": 4.08}, "sites": [["Gd", "1a", 0, 0, 0], ["Pd", "3c", 0, 0.5, 0.5]]}}, "measured": ["Measured at an unlisted temperature: a = 4.080 Å (Pramana, Journal of Physics 22, 329, 1984; COD 1522422). The relaxed volume is 0.2% larger."], "notes_on_the_results": {"notes": ["Relaxed GdPd₃: space group Pm-3m, 4 atoms in the primitive cell, 17.01 Å³ per atom, 11.63 g/cm³", "Neighbours: Gd has 12 Pd at 2.89 Å [cuboctahedron]. Pd has 4 Gd at 2.89 Å and 8 Pd at 2.89 Å [cuboctahedron].", "Formation energy: −0.863 eV per atom, from hcp Gd (space group P6_3/mmc, antiferromagnetic in vdW-DF-cx, unlike the real metal) and fcc Pd (space group Fm-3m).", "Magnetism: undecided, since the lowest states are too close to rank with confidence. One has a net moment of 7.1 μB per formula unit, and the results here are for another, which is antiferromagnetic, with no net moment. Spins are opposed in all of the Gd–Gd pairs at 4.08 Å and in none at 5.77 Å. The spins form alternating (111) layers, 2.4 Å apart. The moments within atomic spheres, whose radii are about 0.4 of each atom's shortest bond and so grow with it, are Gd ±6.93 μB.", "This is the lowest state found from four collinear starts. On the structure relaxed from parallel spins, rougher runs with fewer k-points give the states these energies in meV per Gd, by the share of Gd–Gd pairs that are opposed: this order (all at 4.08 Å), −3.1; parallel, 0; 2/3 at 4.08 Å, +0.3; 1/3 at 4.08 Å, +1.1. With the full k-points, and relaxed only where that promised a gain, this state lies 3.1 meV per Gd below parallel spins. Relaxing this order promised next to no gain, so its structure is the one to which the parallel start relaxed.", "Band gap (vdW-DF-cx): none, so it is a metal. The density of states at the Fermi level, averaged over about 0.1 eV, is 0.38 per eV per atom."]}, "run_times": {"this_calculation": ["VASP, vdW-DF-cx single point, 7 runs (spin-polarised): from 28 s (4 atoms, 5×5×5 k-mesh, light settings) to 4.4 min (8 atoms, 9×9×9 k-mesh) on 16 vCPUs, summing to 14 min.", "The learned potential PET-OMat, finite-difference Hessian to precondition DFT's relaxation, 2 runs (4 atoms): 9 to 11 s each on 4 vCPUs (AMD EPYC).", "VASP, vdW-DF-cx relaxation, 2 runs (4 atoms, spin-polarised): 4.8 min (1,458 k-points, 3 steps) and 6.3 min (7×7×7 k-mesh, 4 steps) on 16 vCPUs (AMD EPYC).", "VASP, vdW-DF-cx single point with band energies (8 atoms, 9×9×9 k-mesh, bands at 47 k-points, spin-polarised): 4.7 min on 16 vCPUs (AMD EPYC).", "Together these used 7.9 vCPU-hours."]}}